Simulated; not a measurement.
{"formula": "CsF", "space_group": "Fm-3m", "property": "the gap in a hybrid whose exact exchange follows the crystal's screening at every distance", "method": {"name": "a range-separated dielectric-dependent hybrid, starting from the crystal as relaxed in r²SCAN", "program": "dft", "run_in": "DD-RSH-CAM with spin–orbit coupling", "in_general": "DD-RSH-CAM (Chen et al., 2018, Phys. Rev. Materials 2, 073803) has full exact exchange at short range, and at long range a share 1/ε∞, by r²SCAN. Elements beyond Ni bring spin–orbit coupling, except beside some lanthanides. Zero-point motion is omitted. On 37 semiconductors without O or Cu, at measured cells, its mean error was 0.16 eV, and plain HSE06's 0.22. Many oxides' gaps are 0.5 to 1 eV too wide. The DFT code gives the permittivity, the screening and the levels. Our own scripts fit the range, and find the band edges, taking levels between the k-mesh's points from a like hybrid of shorter range.", "caveats": ["DD-RSH-CAM tends to overestimate gaps over 10 eV. In our tests four that it put at 13.7 to 23.7 eV were 0.6 to 2.1 eV too wide, with zero-point motion allowed for."]}, "notes": ["The DFT code calculated the crystal as relaxed in r²SCAN, with no atom moved, and made its orbitals self-consistent in the dielectric-dependent hybrid DD-RSH-CAM. Here its share of exact exchange falls from 100% at short range to 44.0% at long range, and the rest is PBE's. The share is half way down when two electrons are 0.36 Å apart.", "The share at long range is the inverse of the electronic permittivity, which by perturbation theory in r²SCAN is 2.27.", "DD-RSH-CAM tends to overestimate gaps over 10 eV. In our tests four that it put at 13.7 to 23.7 eV were 0.6 to 2.1 eV too wide, with zero-point motion allowed for."], "values": {"band_gap_by_DD-RSH-CAM_in_eV": 10.74, "excess_of_the_least_direct_gap_over_the_band_gap_by_DD-RSH-CAM_in_eV": 0.25, "electronic_permittivity_by_r²SCAN": 2.27, "inverse_range_of_the_screening_in_Å⁻¹": 1.32}, "structure": {"cell": {"a": 6.012}, "sites": [["Cs", "4a", 0, 0, 0], ["F", "4b", 0.5, 0.5, 0.5]], "relaxed_in": "r²SCAN", "starting_structure": "a measured one from the Crystallography Open Database"}, "notes_on_the_results": {"notes": ["The inverse range, μ = 1.32 Å⁻¹, is fitted to the screening, as calculated at 258 wavevectors in the random-phase approximation on r²SCAN's bands.", "Band gap in DD-RSH-CAM, with spin–orbit coupling: 10.74 eV, indirect, from X to Γ. The least direct gap is 10.98 eV, at X. Without the coupling the band gap is 10.79 eV."]}, "run_times": {"this_calculation": ["r²SCAN DFPT permittivity and Born charges with their ground state (2 atoms, 6×6×6 k-mesh): 3 s on 4 vCPUs (Intel Xeon).", "RPA@r²SCAN dielectric matrix at one q-point with its ground state (2 atoms, 2×2×2 k-mesh, 488 empty bands, 150 eV screening cutoff): 2 s on 4 vCPUs (Intel Xeon).", "DD-RSH-CAM single point (2 atoms, 5×5×5 k-mesh): 8 s on 16 vCPUs (Intel Xeon).", "DD-RSH-CAM's screened stand-in single point with band energies (2 atoms, 5×5×5 k-mesh, bands at 2 k-points): 4 s on 16 vCPUs (AMD EPYC).", "r²SCAN+SOC single point with band energies (2 atoms, 5×5×5 k-mesh, with a search for the band edges over many further k-points): 5 s on 4 vCPUs (Intel Xeon).", "DD-RSH-CAM+SOC single point (2 atoms, 5×5×5 k-mesh): 15 s on 16 vCPUs (Intel Xeon).", "DD-RSH-CAM's screened stand-in+SOC single point with band energies (2 atoms, 5×5×5 k-mesh, bands at 1 k-point): 18 s on 16 vCPUs (Intel Xeon).", "Together these used 13 vCPU-minutes."]}}